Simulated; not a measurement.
{"formula": "BaOs2P2", "space_group": "I4/mmm", "property": "band gap", "method": {"name": "HSE06, without phonons or spin–orbit coupling, but for the values that name the coupling", "program": "dft", "known_error": "In our tests HSE06 closed several narrow gaps, of up to 0.3 eV, and an optical one of 0.75 eV. A zero can also be false where the real crystal has a lower symmetry."}, "structure": {"cell": {"a": 4.052, "c": 12.276}, "sites": [["Ba", "2a", 0, 0, 0], ["Os", "4d", 0, 0.5, 0.25], ["P", "4e", 0, 0, 0.3435]], "relaxed_in": "r²SCAN", "starting_structure": "a calculated one from the Materials Project"}, "values": {"band_gap_eV": 0.0, "band_gap_with_spin_orbit_eV": 0.0}, "ground_state": {"method": "r²SCAN", "program": "dft", "energy_above_hull_meV_per_atom": 0, "band_gap_eV": 0.0, "band_gap_with_spin_orbit_eV": 0.0, "magnetic_order": "none"}, "notes_on_the_results": {"notes": ["When HSE06 is made self-consistent with spin–orbit coupling, there is still no gap."]}, "run_times": {"this_property": ["HSE06 single point with band energies (5 atoms, 147 k-points, bands at 4 k-points): 47 s on 16 vCPUs (AMD EPYC).", "r²SCAN+SOC single point with band energies (5 atoms, 256 k-points, with a search for the band edges over many further k-points): 10 s on 16 vCPUs (AMD EPYC).", "HSE06+SOC single point with band energies (5 atoms, 147 k-points, bands at 3 k-points): 2.0 min on 16 vCPUs (AMD EPYC).", "Together these used 48 vCPU-minutes."]}}